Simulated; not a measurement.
{"formula": "MnZr2S4", "space_group": "C2/m", "property": "magnetic ground state among collinear orders", "method": {"name": "r²SCAN", "program": "dft", "known_error": "On metals of V to Ni other than oxides and halides in our tests, it told rightly whether a magnet has a net moment or is an antiferromagnet in 82 of 96, made strong magnets' net moments 14% too large on average, and gave moments to 13 of 22 that have no magnetic order. Its competing phases and elements may have used any of our builds. Put on one zero, their energies agreed within 0.13 meV per atom in nine of ten, but about one magnetic run in fifty ended in another state."}, "notes": ["The moments are spins alone, and a site's is that within a sphere whose radius is about 0.4 of its atom's shortest bond.", "A label such as S2 counts that element's sites, in the structure's order.", "Plain r²SCAN's moments in the antiferromagnetic metals that we tested were about right where the measured ones are large, but 1 to 2 μB too high where those are about 2 μB or less. Plain r²SCAN also gives moments, small or large, to many metals that have no magnetic order.", "Without a U, r²SCAN can turn an insulating sulfide or selenide with moments into a metal, as r²SCAN did GaV₄S₈ in our tests, though most such metals had no gap in HSE06 either."], "caution": "Some of these results are doubtful; see the notes after them.", "structure": {"cell": {"a": 13.669, "b": 3.607, "c": 6.259, "beta": 116.86}, "sites": [["Mn", "2a", 0, 0, 0], ["Zr", "4i", 0.2557, 0, 0.2466], ["S", "4i", 0.1202, 0, 0.7943], ["S", "4i", 0.375, 0, 0.7121]], "relaxed_in": "r²SCAN", "starting_structure": "a calculated one from the Alexandria database"}, "values": {"magnetic_order": "antiferromagnetic", "kind_of_order_is_decided_in_this_method": true, "net_moment_μB_per_formula_unit": 0.0, "site_moments_μB": {"Mn": [4.06, -4.06], "Zr": [0.13, -0.13], "S2": [0.04, -0.04]}, "list_of_orders": [{"order": "the ground state's order (spins opposed in none of the Mn–Mn pairs at 3.60 Å, all at 6.26 Å, none at 7.08 Å and all at 7.10 Å)", "energy_meV_per_magnetic_atom": -7.2}, {"order": "parallel spins", "energy_meV_per_magnetic_atom": 0}, {"order": "spins opposed in none of the Mn–Mn pairs at 3.60 Å, all at 6.26 Å, half at 7.08 Å and half at 7.10 Å", "energy_meV_per_magnetic_atom": 7.5}, {"order": "spins opposed in half of the Mn–Mn pairs at 3.60 Å, half at 6.26 Å, 1/4 at 7.08 Å and 3/4 at 7.10 Å", "energy_meV_per_magnetic_atom": 18.4}, {"order": "spins opposed in all of the Mn–Mn pairs at 3.60 Å, all at 6.26 Å, half at 7.08 Å and half at 7.10 Å", "energy_meV_per_magnetic_atom": 22}]}, "ground_state": {"method": "r²SCAN", "program": "dft", "energy_above_hull_meV_per_atom": 30}, "notes_on_the_results": {"notes": ["By their coarse meshes of k-points, the list's energies can be several meV off.", "Learned potentials relaxed some other structures of this formula and put them higher, and DFT didn't calculate them, so one may still be lower.", "Spins are parallel out to 3.61 Å, and opposed in all of the Mn–Mn pairs at 6.26 Å and in none at 7.07 Å. The spins form alternating (001) layers, 5.6 Å apart.", "This is the lowest state found from eight collinear starts. The list's distances and energies, per Mn, are from rougher runs with fewer k-points, on the structure relaxed from parallel spins. With the two compared states relaxed and with the full k-points, this state lies 6.1 meV per Mn below parallel spins. The list leaves out further states, from +23 up."]}}